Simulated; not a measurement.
{"formula": "LuB12", "space_group": "Fm-3m", "property": "Bader charges", "method": {"name": "r²SCAN, with Bader's analysis of the density", "program": "our DFT code", "known_error": "In our tests on over 100 crystals, our DFT code's and VASP's mean charges of an element differed by 0.01 e in the median, and by about 0.3 e at most, in perchlorates, where our DFT code's match a calculation with all the electrons."}, "notes": ["A Bader charge is not an oxidation state: in a salt it's usually smaller, and in an alloy it also counts how the atoms share the space.", "Our own script averages the atoms' charges, and gives any maximum of the density on a bond between two like atoms of a non-metal or metalloid to those atoms.", "Electrons between the atoms, as in an electride, count as an atom's unless the density has a maximum there."], "structure": {"cell": {"a": 7.443}, "sites": [["Lu", "4a", 0, 0, 0], ["B", "48i", 0.5, 0.1692, 0.1692]], "relaxed_in": "r²SCAN", "starting_structure": "a calculated one from the Materials Project"}, "values": {"mean_charges_e": {"Lu": 1.87, "B": -0.16}, "mean_basin_volumes_Å3": {"Lu": 12.0, "B": 7.6}}, "ground_state": {"method": "r²SCAN", "program": "our DFT code", "energy_above_hull_meV_per_atom": 0, "magnetic_order": "none"}, "run_times": {"this_property": ["Our DFT code, r²SCAN single point with Bader charges (13 atoms, 1,024 k-points): 8 s on 4 vCPUs (AMD EPYC)."]}}